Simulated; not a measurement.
{"formula": "Ba8SbP3I4", "space_group": "R-3m", "property": "Mössbauer parameters", "of": {"nucleus": "121Sb"}, "method": {"name": "r²SCAN+rVV10", "program": "dft", "known_error": "In our tests its isomer shifts missed 16 measured ones by 0.5 mm/s on average, and its quadrupole couplings missed 83 measured ones of various elements, three of them Sb's, by 10% in the median."}, "notes": ["The parameters are for atoms at rest. Velocities are for the γ ray of 37.13 keV. The coupling is eQVzz, for the ground level's tabulated quadrupole moment Q of −543 mb (Stone, IAEA, INDC(NDS)-0833, 2021).", "The isomer shift is against InSb, from the density at the nucleus by a straight line that is fitted to the measured shifts of 16 sites. In our tests that line put InSb itself at +0.47 mm/s, and not at zero. How well it ranks similar crystals hasn't been tested.", "Spin–orbit coupling is left out, which can move the gradients at and beside Sb and I. In our tests it moved some heavy elements' by next to nothing, and Bi's in Bi₂Se₃ by over half.", "The remaining notes are on the crystal's structure and ground state.", "The gap in r²SCAN+rVV10 is typically 20 to 30% too narrow, by our tests.", "With spin–orbit coupling a gap in r²SCAN+rVV10 is usually too narrow, so it needn't be nearer the real one than the gap without."], "structure": {"cell": {"a": 9.619, "c": 24.729}, "sites": [["Ba", "6c", 0, 0, 0.2662], ["Ba", "18h", 0.1604, 0.8396, 0.598], ["Sb", "3a", 0, 0, 0], ["P", "9e", 0.5, 0, 0], ["I", "3b", 0, 0, 0.5], ["I", "9d", 0.5, 0, 0.5]], "relaxed_in": "r²SCAN+rVV10", "starting_structure": "a calculated one from the Alexandria database"}, "values": {"sites": {"Sb": {"isomer_shift_mm_per_s": 1.16, "quadrupole_coupling_mm_per_s": -2.23, "Vzz_1e21_V_per_m2": 5.1, "asymmetry": 0, "Vzz_axis": "along c"}}}, "ground_state": {"method": "r²SCAN+rVV10", "program": "dft", "energy_above_hull_meV_per_atom": 11, "magnetic_order": "none"}, "notes_on_the_results": {"notes": ["By Löwdin's projections, Sb's valence shell holds 1.49 s and 4.02 p electrons, of which the p orbital along the axis of Vzz holds 1.35 electrons, and the two across it 1.33 each on average. These counts move charge from anions to cations, so they compare only between sites with like neighbours, and to about 0.03 electron. In our tests an imbalance of under 0.2 electron followed the gradient poorly. In a few test crystals an s electron was worth about −19 mm/s of shift, and a p electron +1."]}, "run_times": {"this_property": ["r²SCAN+rVV10 single point with electric field gradients (16 atoms, 4×4×4 k-mesh): 61 s on 4 vCPUs (Intel Xeon).", "r²SCAN+rVV10 single point (16 atoms, 4×4×4 k-mesh): 76 s on 4 vCPUs (Intel Xeon).", "Together these used 9.1 vCPU-minutes."]}}